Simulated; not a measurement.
{"formula": "La2CdCoO6", "space_group": "R-3", "property": "effective masses", "method": {"name": "r²SCAN+U without spin–orbit coupling or phonons, as the bare bands' conductivity masses, averaged over each edge's carriers at 300 K", "program": "The DFT code and BoltzTraP2 26.3.1"}, "notes": ["A carrier's mass is the harmonic mean over directions.", "The distance to the next band is the least at one k-point, among the states within 0.1 eV of the edge.", "The moments are held in their order, which a real crystal may have lost at 300 K. Another order, even of nearly the same energy, can halve or double a heavy mass.", "These masses can depend strongly on the U, and with the same U two codes differed by a quarter in one of our tests. Real carriers in such a crystal may hop as small polarons, which are left out.", "The remaining notes are on the crystal's structure and ground state.", "In our tests on oxides, the gap in r²SCAN with a U missed measured ones by 0.5 eV on average, and was about as often too wide as too narrow.", "r²SCAN+U can choose the wrong magnetic order, or give one to a crystal that really has none."], "caution": "Some of these results are doubtful; see the notes after them.", "values": {"electron_mass_mₑ": 2.3, "electron_masses_by_direction_mₑ": {"in the ab plane": 2.0, "along c": 3.3}, "electron_density_of_states_mass_mₑ": 4.4, "effective_density_of_conduction_states_at_300_K_per_cm3": 2.3e+20, "distance_to_the_next_conduction_band_of_its_spin_eV": 0.14, "hole_mass_mₑ": 3.5, "hole_masses_by_direction_mₑ": {"in the ab plane": 3.9, "along c": 2.9}, "hole_density_of_states_mass_mₑ": 11, "effective_density_of_valence_states_at_300_K_per_cm3": 9.4e+20, "distance_to_the_next_valence_band_of_its_spin_eV": 0.0}, "structure": {"cell": {"a": 5.752, "c": 13.309}, "sites": [["La", "6c", 0, 0, 0.2561], ["Cd", "3a", 0, 0, 0], ["Co", "3b", 0, 0, 0.5], ["O", "18f", 0.0384, 0.4334, 0.2477]], "relaxed_in": "r²SCAN+U (U = 2.3 eV on Co)", "starting_structure": "a calculated one from the Alexandria database"}, "ground_state": {"method": "r²SCAN+U", "program": "dft", "energy_above_hull_meV_per_atom": 46, "magnetic_order": "antiferromagnetic"}, "notes_on_the_results": {"notes": ["HSE06 puts a band edge in another valley, so the masses may differ from these.", "The magnetic cell is twice as large as the crystal's primitive cell. That folds the bands, so the next band can be the same one, brought from another wavevector."], "on_the_method": {"known_error": "We have no test on magnets or on bands as narrow as its holes', whose masses depend strongly on the functional and the U, and whose real carriers often hop as small polarons."}}, "run_times": {"this_property": ["r²SCAN+U single point with band energies, 6 runs (20 atoms, 200 k-points, spin-polarised): from 8 s (bands at 1 k-point) to 1.7 min (bands at 320 k-points) on 16 vCPUs, summing to 5.1 min.", "BoltzTraP2, band interpolation and Boltzmann transport (20 atoms, 18 bands, 528 irreducible k-points): 10 s on 4 vCPUs (AMD EPYC).", "Together these used 82 vCPU-minutes."]}}